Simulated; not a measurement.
{"formula": "La2(CN2)NBr", "space_group": "Cmmm", "property": "refractive index and optical absorption", "method": {"name": "r²SCAN by independent particles, moved to HSE06's gap, without excitons, local fields, phonons or spin–orbit coupling", "program": "dft", "known_error": "In our tests on 54 crystals with direct gaps over 1.2 eV, it missed the refractive index measured below the gap by 3% on average, while Abbe numbers were about a quarter too high, and absorption near the edge was often only half the measured."}, "notes": ["Local fields, which are strong in a molecule or a molecular ion, would lower the index most along its bonds, and can halve the birefringence. r²SCAN misplaces the f levels of La, so the transitions from or to them are unreliable.", "The onsets share the error of HSE06's gap. In our tests on 150 semiconductors to which it gave 1 to 4 eV, HSE06 missed the measured gap by 0.3 eV on average, and was up to about 1 eV too narrow in ionic ones.", "Coordinates of k are in the reciprocal axes of the conventional cell.", "The remaining notes are on the crystal's structure and ground state.", "The gap in r²SCAN is typically 20 to 30% too narrow, by our tests."], "values": {"refractive_index_at_long_wavelengths": 2.2, "electronic_permittivity": 4.82, "refractive_index_at_589_nm": 2.28, "refractive_index_at_589_nm_by_polarisation": {"along a": 2.27, "along b": 2.35, "along c": 2.22}, "birefringence_at_long_wavelengths": 0.12, "birefringence_at_589_nm": 0.126, "abbe_number": 19, "onset_of_direct_absorption_at_1_per_μm_eV": 3.44, "onset_above_band_gap_eV": 0.8, "onset_of_direct_absorption_at_10_per_μm_eV": 4.25, "direct_absorption_at_589_nm_per_μm": 0, "efficiency_of_an_ideal_solar_cell_0.5_μm_thick_by_direct_absorption_percent": 1.1}, "structure": {"cell": {"a": 9.714, "b": 13.653, "c": 3.97}, "sites": [["La", "4g", 0.2165, 0, 0], ["La", "4j", 0, 0.3634, 0.5], ["C", "4e", 0.25, 0.25, 0], ["N", "4h", 0.3463, 0, 0.5], ["N", "8p", 0.1739, 0.3219, 0], ["Br", "4j", 0, 0.1258, 0.5]], "relaxed_in": "r²SCAN", "starting_structure": "a calculated one, made by putting other elements into a structure from the Materials Project or the Crystallography Open Database and relaxing it with the learned potential PET-OMat"}, "ground_state": {"method": "r²SCAN", "program": "dft", "energy_above_hull_meV_per_atom": 0, "magnetic_order": "none"}, "notes_on_the_results": {"notes": ["Every transition is moved up by 0.69 eV, which makes the least direct gap 3.31 eV, as in HSE06. The band gap in HSE06 is 2.63 eV, and without phonons nothing is absorbed between the two.", "The transition across r²SCAN's least direct gap, at a point near k = (0, 0, 0.36), is forbidden or nearly so: its Kane energy 2|p|²/m is under 0.01 eV. The first transition at that point whose mean Kane energy is 1 eV or more lies 2.02 eV higher.", "Some polarisation reaches 1 per μm at 3.40 eV, and at 3.69 eV all of them do, a spread of 0.29 eV. By axis, it is first reached at 3.69 eV along a, 3.40 eV along b and 3.69 eV along c.", "Up to 10 eV, the mean ε₂, smoothed by 0.1 eV, has peaks of 6.2 at 6.3 eV, 6.0 at 7.8 eV and 5.3 at 9.0 eV.", "Sunlight (AM1.5G) offers 4.7 mA/cm² above the band gap of 2.63 eV, of which a film 500 nm thick on a mirror, with no reflection at its front, absorbs 0.5 by direct transitions. With only the radiative loss of a perfect absorber with that gap, a film's efficiency would be 1.1%. With so indirect a gap a real film also absorbs with a phonon's help, as silicon does, and could be far more efficient."]}, "run_times": {"this_property": ["HSE06 single point with band energies (14 atoms, 54 k-points, bands at 7 k-points): 27 s on 16 vCPUs (Intel Xeon).", "r²SCAN single point with independent-particle optics (14 atoms, 72 k-points, 36-point k-mesh for the optics, 148 bands, k·p interpolation between the k-points): 2.1 min on 4 vCPUs (Intel Xeon).", "r²SCAN single point with independent-particle optics (14 atoms, 72 k-points, 1 k-point for the optics, 74 empty bands): 37 s on 4 vCPUs (Intel Xeon).", "Together these used 18 vCPU-minutes."]}}